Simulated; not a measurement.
{"formula": "Sm3Co11B4", "space_group": "P6/mmm", "property": "magnetic moments under pressure", "method": {"name": "r²SCAN, from cells of slightly less and more volume with the shape and atoms relaxed, at 0 K", "program": "our DFT code", "known_error": "In our tests of r²SCAN on three strongly magnetic metals, the net moment's fall with pressure was within 12% of the measured one in two of them, but three times too small in YFe₂, and in 29 crystals whose d ln m/d ln V was 1 or more, another meta-GGA found no magnetic order in half, and typically differed by a factor of two in the rest; none of those tests used our PAW files with 4f in the core."}, "notes": ["The remaining notes are on the crystal's structure and ground state.", "Sm is calculated as trivalent, with its 4f electrons held in the core, so their moment and levels are left out. Its PAW file is pslibrary's, regenerated with an added f projector that was set by agreement with VASP.", "r²SCAN puts the magnetic metals Cr, Fe and Co too low in energy beside many of their compounds, so one that has been made can seem unstable, most of all where that element is among its competing phases.", "r²SCAN can give a metal moments that are too large, or that the real one lacks, and can choose the wrong order."], "caution": "Some of these results are doubtful; see the notes after them.", "values": {"log_moment_slope_with_log_volume": 1.36, "hydrostatic_bulk_modulus_GPa": 173}, "structure": {"cell": {"a": 5.085, "c": 9.674}, "sites": [["Sm", "1a", 0, 0, 0], ["Sm", "2e", 0, 0, 0.3445], ["Co", "2c", "1/3", "2/3", 0], ["Co", "3g", 0.5, 0, 0.5], ["Co", "6i", 0.5, 0, 0.2006], ["B", "4h", "1/3", "2/3", 0.3519]], "relaxed_in": "r²SCAN", "starting_structure": "a calculated one from the Materials Project"}, "ground_state": {"method": "r²SCAN", "program": "our DFT code", "energy_above_hull_meV_per_atom": 54, "magnetic_order_without_4f_moments": "ferromagnetic", "kind_of_order_is_decided_in_this_method": false}, "notes_on_the_results": {"notes": ["Those differ slightly, which adds to the error of any difference between the runs, and can by itself fail a check.", "With 2% less and more volume (steps of 0.02 in ln V), and the shape and atoms relaxed, in the same magnetic order, the pressure changes by +3.59 and −3.33 GPa, which is a bulk modulus of 173 GPa. Each 1% of volume changes a by 0.33% and c by 0.34%.", "The integral of the spin density's size, which is 0.83 μB per atom, changes by −3.02% when squeezed and by +2.41% when stretched, so d ln m/d ln V is 1.36. The net moment changes by −0.284 and +0.190 μB per formula unit.", "Its elastic constants didn't settle whether the structure is mechanically stable, and these results are for it with its symmetry kept.", "The remaining notes are on the crystal's structure and ground state.", "The magnetic order is undecided, since the lowest states are too close to rank with confidence."]}, "run_times": {"this_property": ["Our DFT code, r²SCAN relaxation in a fixed cell, 4 runs (18 atoms, 500 k-points, spin-polarised): from 25 s to 40 s (both of those: 3 steps) on 16 vCPUs, summing to 2.0 min.", "Our DFT code, r²SCAN relaxation in a fixed cell, 3 runs (18 atoms, 500 k-points, spin-polarised): from 88 s (4 steps) to 1.8 min (3 steps) on 16 vCPUs, summing to 4.8 min.", "Together these used 1.8 vCPU-hours."]}}